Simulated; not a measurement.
{"formula": "TlCrO3", "space_group": "Pnma", "property": "surface energy and band edges", "of": {"face": "(0 1 0)", "terminations": ["O, with Cr at 0.44 Å beneath it as cut", "TlO, with O at 1.48 Å beneath it as cut"]}, "method": {"name": "r²SCAN+U (U = 1 eV on Cr) on a slab, with HSE06 for the band edges that are marked so", "program": "dft", "known_error": "Magnets with a gap are untested, and on ten faces of other crystals ionisation energies were on average 0.8 eV too low in r²SCAN and 0.4 eV off in HSE06, and up to 1.7 and 1.1 too low. No slab in those tests had a U."}, "notes": ["The slab was started in the crystal's magnetic order, and no other was tried at the face.", "The band edges given are the crystal's own.", "The surface stress is rough: in our test on one face of a metal, it went from 0.8 to 1.9 N/m with the mesh and the thickness.", "The moments are sizes, for each element's outermost atoms, however deep those lie. Each is within a sphere whose radius is about 0.4 of its atom's shortest bond, so a change in that bond at the face changes the value by that alone.", "The cut breaks 13.8 Tl–O (2.23 to 2.52 Å) and 6.9 Cr–O (2.02 Å) bonds per nm², besides 6.9 Tl–O (2.75 Å) contacts, for the two new faces together.", "The slab's two sides differ, so its energy and stress are their means, and any pair of numbers is in the order of the terminations.", "With a U, the d or f electrons at a face may have several states, and no other was sought.", "The slab is bare and stoichiometric. A learned potential (PET-OMat) chose its cut and starting positions, from which r²SCAN+U relaxed it, with its middle held. A reconstruction may have been missed.", "The remaining notes are on the crystal's structure and ground state.", "In our tests on oxides, the gap in r²SCAN with a U missed measured ones by 0.5 eV on average, and was about as often too wide as too narrow.", "r²SCAN+U can choose the wrong magnetic order, or give one to a crystal that really has none."], "caution": "Some of these results are doubtful; see the notes after them.", "values": {"mean_surface_energy_J_per_m2": 1.35, "ionisation_energy_eV": [5.76, 4.97], "electron_affinity_eV": [5.27, 4.48], "ionisation_energy_hse06_eV": [6.66, 5.3], "electron_affinity_hse06_eV": [5.26, 3.9], "work_function_eV": [5.56, 4.78], "mean_tensile_surface_stress_averaged_over_directions_N_per_m": 1.4, "outer_atoms_move_out_from_slab_middle_A": [{"O": -0.09}, {"Tl": {"least": -0.24, "greatest": 0.31}, "O": -0.05}], "moment_within_spheres_of_topmost_atoms_μB": [{"Cr": {"least": 1.51, "greatest": 2.33}}, {"Cr": 2.19}], "their_moment_within_spheres_in_the_crystal_μB": [{"Cr": 2.41}, {"Cr": 2.41}]}, "structure": {"cell": {"a": 5.43, "b": 7.675, "c": 5.323}, "sites": [["Tl", "4c", 0.0477, 0.25, 0.4853], ["Cr", "4a", 0, 0, 0], ["O", "4c", 0.4525, 0.25, 0.6068], ["O", "8d", 0.2014, 0.5571, 0.699]], "relaxed_in": "r²SCAN+U (U = 1 eV on Cr)", "starting_structure": "a calculated one from the Materials Project", "slab": {"atoms": 60, "thickness_A": 23.0, "surface_cell": {"a": 5.32, "b": 5.43, "gamma": 90.0}}}, "ground_state": {"method": "r²SCAN+U", "program": "dft", "energy_above_hull_meV_per_atom": 50, "magnetic_order": "antiferromagnetic"}, "notes_on_the_results": {"notes": ["The slab has no gap. That may be because its faces have states of their own or charge passes between them, but also because its d or f electrons have filled other orbitals than in the crystal, so all its values are doubtful.", "HSE06 was run on a mesh that is coarse for a slab with no gap, so its band edges are less sure.", "HSE06 changes the step in potential across the face by 0.5 eV, far more than usual, so its band edges are less sure.", "The values leave out spin–orbit coupling, which takes the crystal's gap from 0.49 to 0.50 eV, and can move both band edges."]}, "run_times": {"this_property": ["The learned potential PET-OMat, first guess at the structure, which DFT may not use (20 atoms): 7 s on 4 vCPUs (Intel Xeon).", "The learned potential PET-OMat, screening and relaxations of candidate slabs, 4 runs: from 2.4 min (at most 96 atoms, 1 face) to 3.6 min (at most 200 atoms, 2 faces) on 16 vCPUs, summing to 11 min.", "r²SCAN+U relaxation in a fixed cell, 7 runs (spin-polarised, cell with vacuum): from 31 s (40 atoms, 15 k-points, 5 steps) to 4.1 min (120 atoms, 9 k-points, 6 steps) on 16 vCPUs, summing to 18 min.", "r²SCAN+U single point, 15 runs (spin-polarised): from 11 s (20 atoms, 168 k-points) to 12 min (60 atoms, 110 k-points, cell with vacuum) on 16 vCPUs, summing to 37 min.", "r²SCAN+U single point with band energies, 3 runs (spin-polarised): from 11 s (20 atoms, 96 k-points, bands at 1 k-point) to 3.1 min (120 atoms, 12 k-points, bands at 17 k-points, cell with vacuum) on 16 vCPUs (AMD EPYC), summing to 6.0 min.", "r²SCAN+U single point with band energies (20 atoms, 32 k-points, bands at 1 k-point, spin-polarised): 14 s on 4 vCPUs (AMD EPYC).", "HSE06 single point with band energies (20 atoms, 32 k-points, bands at 1 k-point, spin-polarised): 52 s on 16 vCPUs (AMD EPYC).", "HSE06 single point, 3 runs (spin-polarised, cell with vacuum): from 4.5 min (40 atoms, 12 k-points) to 14 min (80 atoms, 6 k-points) on 16 vCPUs (AMD EPYC), summing to 23 min.", "Together these used 26 vCPU-hours.", "These runs were for 3 cuts of its faces together."]}}